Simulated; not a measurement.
{"formula": "TmBi2O4I", "space_group": "P4/mmm", "property": "infrared spectrum", "method": {"name": "r²SCAN, from the harmonic vibrations at Γ and the Born charges", "program": "our DFT code", "known_error": "In our tests of r²SCAN on 200 measured infrared and Raman lines of 41 crystals, half of the frequencies were within 1.6% and nine in ten within 7%, soft ones worst, but no intensity was compared with a measurement; none of those tests used our PAW files with 4f in the core."}, "notes": ["By symmetry, the optical modes are 2A1g + B1g + 3Eg, seen in Raman spectra alone; 3A2u + 4Eu, seen in infrared spectra alone; and B2u, seen in neither.", "Only a few kinds of bond are examined in naming a mode's motion, so it may also stretch others.", "The lines are at their harmonic, transverse frequencies. Stability away from Γ wasn't calculated. Intensities are areas, averaged over directions and for a mole of the formula as it's written. A relative one has the largest as 100, and is null where symmetry forbids the line. Brackets give the direction of the field that is absorbed. Only the main shares of the kinetic energy are given.", "The values leave out spin–orbit coupling.", "The remaining notes are on the crystal's structure and ground state.", "Tm is calculated as trivalent, with its 4f electrons held in the core, so their moment and levels are left out. Its PAW file is pslibrary's, regenerated with an added f projector that was set by agreement with VASP.", "Tm's empty 4f level may really lie below the conduction band, and narrow the gap.", "The gap in r²SCAN is typically 20 to 30% too narrow, by our tests.", "With spin–orbit coupling a gap in r²SCAN is usually too narrow, so it needn't be nearer the real one than the gap without.", "The ground state's values with spin–orbit coupling are our DFT code's without it, plus the changes that VASP finds in r²SCAN, since our DFT code can't add it with our PAW files that hold 4f electrons in the core."], "caution": "The crystal's structure or ground state is in some doubt; see the notes after the results.", "structure": {"cell": {"a": 3.879, "c": 9.663}, "sites": [["Tm", "1a", 0, 0, 0], ["Bi", "2h", 0.5, 0.5, 0.2527], ["O", "4i", 0, 0.5, 0.1383], ["I", "1b", 0, 0, 0.5]], "relaxed_in": "r²SCAN", "starting_structure": "a measured one from the Crystallography Open Database"}, "values": {"infrared_active_lines": 7, "strongest_line_cm-1": 256, "its_intensity_km_per_mol": 4529, "total_intensity_km_per_mol": 7404, "highest_polar_longitudinal_frequency_cm-1": 530, "lines": [{"frequency_cm-1": 58, "symmetry": "Eg", "relative_intensity": null, "raman_active": true, "kinetic_energy": "Bi 95%"}, {"frequency_cm-1": 59, "symmetry": "Eu (⊥ c)", "relative_intensity": 3, "raman_active": false, "kinetic_energy": "I 83%"}, {"frequency_cm-1": 67, "symmetry": "A2u (∥ c)", "relative_intensity": 3, "raman_active": false, "kinetic_energy": "I 81%"}, {"frequency_cm-1": 102, "symmetry": "Eu (⊥ c)", "relative_intensity": 0, "raman_active": false, "kinetic_energy": "Tm 69%, Bi 30%"}, {"frequency_cm-1": 125, "symmetry": "A1g", "relative_intensity": null, "raman_active": true, "kinetic_energy": "Bi 96%"}, {"frequency_cm-1": 187, "symmetry": "A2u (∥ c)", "relative_intensity": 0, "raman_active": false, "kinetic_energy": "Tm 64%, Bi 34%"}, {"frequency_cm-1": 256, "symmetry": "Eu (⊥ c)", "relative_intensity": 100, "raman_active": false, "kinetic_energy": "O 91%", "motion": "stretches Tm–O"}, {"frequency_cm-1": 264, "symmetry": "Eg", "relative_intensity": null, "raman_active": true, "kinetic_energy": "O 95%", "motion": "stretches Bi–O and Tm–O"}, {"frequency_cm-1": 300, "symmetry": "B2u", "relative_intensity": null, "raman_active": false, "kinetic_energy": "O 100%", "motion": "stretches Tm–O and Bi–O"}, {"frequency_cm-1": 401, "symmetry": "A2u (∥ c)", "relative_intensity": 35, "raman_active": false, "kinetic_energy": "O 92%", "motion": "stretches Tm–O and Bi–O"}, {"frequency_cm-1": 443, "symmetry": "B1g", "relative_intensity": null, "raman_active": true, "kinetic_energy": "O 100%", "motion": "stretches Tm–O and Bi–O"}, {"frequency_cm-1": 458, "symmetry": "Eg", "relative_intensity": null, "raman_active": true, "kinetic_energy": "O 100%", "motion": "stretches Bi–O and Tm–O"}, {"frequency_cm-1": 461, "symmetry": "Eu (⊥ c)", "relative_intensity": 21, "raman_active": false, "kinetic_energy": "O 100%", "motion": "stretches Bi–O"}, {"frequency_cm-1": 547, "symmetry": "A1g", "relative_intensity": null, "raman_active": true, "kinetic_energy": "O 96%", "motion": "stretches Tm–O and Bi–O"}]}, "ground_state": {"method": "r²SCAN", "program": "our DFT code", "energy_above_hull_meV_per_atom": 0, "magnetic_order_without_4f_moments": "none"}, "notes_on_the_results": {"notes": ["The Born charges, as means over directions and each element's atoms, are 4.32 for Tm, 4.46 for Bi, −2.85 for O and −1.82 for I. A line's dipole needn't follow from the mean Born charges, since their principal values run from 3.68 to 5.62 for Tm, from 3.02 to 5.17 for Bi and from −3.95 to −2.18 for O.", "The remaining notes are on the crystal's structure and ground state.", "The ground state's band edges weren't searched for again with spin–orbit coupling, so its gap with that may be too wide."]}, "run_times": {"this_property": ["Our DFT code, r²SCAN DFPT Γ-point phonons, permittivity and Born charges with their ground state (8 atoms, 100 k-points, 400-point k-mesh for the field's response in a reduced basis, 1,176-point k-mesh for the sum of the electric susceptibility): 60 s on 16 vCPUs (AMD EPYC)."]}}